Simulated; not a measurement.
{"material": "amorphous SiO₂/largely crystalline HfO₂ with an oxide layer of 75% Mg and 25% Ta", "family": "dipole layers between amorphous silica and largely crystalline hafnia", "design": {"dopant": "Mg", "codopant": "Ta", "share": 25}, "added_cations_1e14_per_cm2": {"Mg": 5.44, "Ta": 1.81}, "method": "Learned potentials made this structure. NEP89 quenched the two films, and PET-MAD relaxed them, and then, with every mass set to 25 u, melted the middle of the stack at 5000 K, held it at 3200 K for 4.5 ps, cooled it to 1400 K in 9 ps and then to 100 K, and relaxed it. r²SCAN at 500 eV (PAW, Γ point, dipole correction) then relaxed it for up to 12 steps, towards 0.12 eV/Å. Atoms tagged 0 stayed where the potentials put them, and those tagged 2 moved as one body. The undoped stacks' and crystalline oxides' values were calculated beforehand in the DFT code, with the same PAW files. A threshold shift is the vacuum step of a blank, which is the same stack with a layer of HfO₂, less this stack's.", "check_against_measurements": "This method missed its check: for six elements, differences between mean shifts were 0.32 V off, where 0.25 was allowed and predicting no change gives 0.44. That supports a large change's direction, and not its size. The other quantities are unchecked.", "limits": "There is no silicon channel, gate metal or fixed charge, and the layer was put at the interface by hand. The potentials have no explicit long-range electrostatics. PET-MAD's energies favour large dipoles more than r²SCAN's do, so it probably exaggerates differences between layers. The slab's free faces can set its gap. The melt's height is fixed by an assumed volume for each oxide, which the added thickness mostly repeats.", "note": "This is one small glass. Its step scatters from glass to glass by 0.6 to 1.2 V, depending on the layer, so only the mean of many is a prediction. A state's shares are as the DFT code divides it among the atoms, and another division would give other shares.", "zero_of_the_shifts": "The blank only adds HfO₂ to HfO₂, which should shift nothing, yet its vacuum step lies 0.26 ± 0.05 V from that of the stack with no layer, for an unknown cause. So the zero of these shifts is unsure by about that much, and those from the blank were mostly more negative than the measured ones.", "threshold_shift_of_all_cells_V": {"mean": -0.267, "standard_error": 0.081, "cells": 128, "mean_from_the_stack_with_no_layer": -0.003}, "r2SCAN": {"vacuum_step_hafnia_less_silica_eV": -1.366, "slab_gap_eV": 4.118, "highest_filled_state_shares": {"O": 0.94, "Si": 0.04, "Hf": 0.01, "Ta": 0.0, "Mg": 0.01}, "lowest_empty_state_shares": {"O": 0.41, "Si": 0.0, "Hf": 0.55, "Ta": 0.03, "Mg": 0.0}, "threshold_shift_V": 0.368, "largest_force_left_eV_per_angstrom": 0.102, "dopants": {"Mg": {"effective_coordination_number": 4.2, "oxygen_bond_angstrom": 2.026, "share_of_its_oxygens_on_Si": 0.35, "share_of_its_oxygens_on_Hf": 0.61}, "Ta": {"effective_coordination_number": 4.76, "oxygen_bond_angstrom": 1.913, "share_of_its_oxygens_on_Si": 0.2, "share_of_its_oxygens_on_Hf": 0.7}}, "Si_O_Si_bridges": 44, "oxygens_on_one_Si": 8, "O_O_bonds": 0}, "structure_from_the_learned_potentials": {"cell_angstrom": [10.5, 10.5, 29.0], "elements": "O O Si Si Si Si O Si O O O Si O O O O O O O O Si Si Si Si O O O O O O O Si O O O O O O Si O Si O O O Si Si Si Si O O Si Si Si O O O Si O O O O O O Si Si Si O O O O O O Hf O O O Hf O Hf O O Hf Hf O Hf O O O O Hf O Hf Hf O O O O O O O O O O O O O O O O Hf O O Hf Hf O Hf O O O O Hf Hf Hf O Hf Hf Hf Hf O O O O O O Hf O O O O Hf Hf O O Hf O O Ta Mg O O O O O O Mg Mg Mg O Mg O O Mg Ta", "tags": "0100001111100111010100100100001000100110110110111110111110110001001100001121112222212221222111221122212121111112122221121212122112112221121121211111111111111111111", "positions_angstrom": [[1.488, 1.186, 7.206], [3.879, 1.326, 10.459], [5.208, 3.607, 6.55], [2.001, 6.512, 8.771], [0.108, 1.765, 7.9], [2.524, 10.424, 6.98], [1.26, 3.011, 11.725], [9.663, 0.708, 13.616], [5.119, 3.02, 12.104], [3.426, 1.202, 13.124], [8.432, 1.545, 14.18], [10.142, 4.735, 8.2], [2.964, 9.984, 8.499], [8.282, 0.714, 10.366], [4.575, 9.364, 10.338], [9.426, 9.627, 13.59], [0.076, 7.246, 5.406], [8.872, 7.316, 12.792], [6.92, 10.474, 6.419], [5.712, 0.385, 12.129], [5.449, 0.636, 6.752], [6.545, 5.991, 6.692], [4.475, 4.491, 11.959], [3.738, 6.014, 6.415], [5.057, 3.62, 8.166], [6.809, 3.951, 10.084], [7.717, 6.801, 5.936], [5.443, 2.107, 6.073], [2.614, 6.814, 5.582], [1.752, 9.341, 6.048], [2.134, 7.068, 10.283], [5.653, 4.68, 9.23], [9.348, 0.839, 7.391], [1.266, 7.563, 7.775], [9.536, 8.984, 10.827], [9.539, 5.99, 7.38], [3.376, 6.123, 8.0], [5.435, 8.228, 12.711], [1.454, 4.212, 12.709], [9.103, 8.836, 6.521], [5.628, 9.38, 11.562], [0.127, 1.656, 9.516], [10.342, 3.314, 7.42], [8.956, 2.921, 11.33], [8.252, 4.248, 10.765], [9.23, 7.217, 6.336], [4.512, 1.504, 12.015], [9.754, 8.54, 12.404], [4.522, 5.0, 10.388], [9.177, 4.653, 9.488], [9.581, 1.597, 10.759], [4.172, 0.146, 9.378], [4.465, 7.074, 13.377], [8.085, 5.111, 12.082], [0.871, 5.681, 12.226], [3.017, 7.204, 12.768], [1.701, 7.035, 11.854], [7.96, 9.428, 8.616], [10.261, 0.868, 12.051], [7.043, 8.882, 10.992], [6.523, 4.466, 6.124], [3.907, 4.44, 5.987], [3.986, 0.092, 6.233], [8.219, 9.621, 10.173], [1.427, 7.761, 6.158], [8.323, 10.082, 7.189], [5.249, 5.731, 12.759], [3.078, 4.499, 12.77], [5.176, 6.732, 6.225], [1.083, 5.178, 8.811], [6.45, 5.825, 8.342], [5.37, 0.556, 8.372], [7.574, 1.743, 19.506], [1.453, 8.597, 16.704], [7.568, 4.232, 21.771], [9.178, 5.624, 19.911], [5.767, 9.673, 18.133], [0.69, 0.214, 18.266], [7.569, 8.012, 23.15], [0.573, 6.766, 21.569], [4.068, 4.237, 21.781], [5.819, 5.348, 22.054], [4.067, 8.015, 23.156], [0.528, 3.399, 17.811], [5.819, 0.104, 22.063], [0.569, 4.236, 21.78], [9.318, 1.467, 23.543], [5.798, 5.634, 19.972], [2.318, 1.471, 23.55], [4.068, 2.767, 23.174], [5.819, 1.469, 23.54], [2.381, 9.584, 18.258], [7.688, 7.075, 19.48], [4.849, 5.926, 17.596], [2.319, 9.164, 23.587], [2.318, 3.916, 23.594], [2.372, 5.496, 16.399], [2.214, 2.547, 16.23], [9.315, 3.912, 23.592], [0.571, 9.49, 21.77], [4.061, 1.518, 21.587], [4.118, 8.494, 17.874], [2.317, 6.721, 23.534], [0.12, 6.089, 17.863], [7.567, 1.514, 21.585], [9.296, 2.959, 19.551], [2.743, 5.43, 19.524], [5.972, 8.182, 19.517], [2.177, 7.995, 19.431], [6.205, 6.815, 16.151], [4.064, 0.529, 17.779], [4.056, 6.766, 21.57], [7.798, 2.013, 16.075], [0.57, 8.014, 23.155], [5.821, 9.16, 23.582], [2.319, 0.11, 22.068], [7.569, 9.486, 21.764], [2.554, 0.284, 19.981], [0.561, 1.213, 14.335], [4.067, 9.491, 21.771], [4.071, 1.742, 19.504], [0.568, 2.767, 23.175], [5.88, 4.377, 18.428], [9.32, 6.717, 23.522], [0.5, 1.763, 19.481], [9.318, 5.347, 22.054], [2.318, 5.354, 22.059], [4.084, 7.004, 19.328], [5.815, 0.36, 19.877], [5.822, 3.913, 23.593], [5.817, 2.882, 19.824], [2.3, 2.769, 19.529], [5.817, 6.72, 23.521], [0.57, 1.519, 21.588], [7.568, 2.765, 23.171], [7.49, 5.794, 17.821], [9.226, 0.481, 19.946], [9.317, 9.157, 23.58], [10.46, 6.607, 14.98], [9.242, 4.455, 18.118], [9.32, 0.104, 22.064], [7.484, 3.211, 17.874], [7.567, 6.76, 21.567], [2.441, 4.2, 17.954], [4.237, 3.246, 17.845], [7.484, 0.549, 17.786], [1.04, 6.803, 16.373], [7.097, 6.632, 12.752], [0.857, 8.305, 12.347], [5.918, 1.975, 15.76], [9.158, 8.273, 19.036], [7.339, 6.157, 14.744], [0.701, 3.914, 14.166], [9.21, 3.78, 16.027], [4.084, 1.919, 16.208], [1.636, 1.388, 12.62], [9.326, 10.052, 18.114], [4.63, 7.16, 14.948], [0.314, 7.176, 19.614], [9.746, 1.321, 16.54], [6.806, 8.534, 16.856], [9.201, 5.643, 13.859], [0.392, 2.642, 15.725]]}, "structure_after_r2SCAN": {"cell_angstrom": [10.5, 10.5, 29.0], "elements": "O O Si Si Si Si O Si O O O Si O O O O O O O O Si Si Si Si O O O O O O O Si O O O O O O Si O Si O O O Si Si Si Si O O Si Si Si O O O Si O O O O O O Si Si Si O O O O O O Hf O O O Hf O Hf O O Hf Hf O Hf O O O O Hf O Hf Hf O O O O O O O O O O O O O O O O Hf O O Hf Hf O Hf O O O O Hf Hf Hf O Hf Hf Hf Hf O O O O O O Hf O O O O Hf Hf O O Hf O O Ta Mg O O O O O O Mg Mg Mg O Mg O O Mg Ta", "tags": "0100001111100111010100100100001000100110110110111110111110110001001100001121112222212221222111221122212121111112122221121212122112112221121121211111111111111111111", "positions_angstrom": [[1.488, 1.186, 7.206], [3.886, 1.307, 10.497], [5.208, 3.607, 6.55], [2.001, 6.512, 8.771], [0.108, 1.765, 7.9], [2.524, 10.424, 6.98], [1.469, 3.053, 11.56], [9.884, 0.728, 13.53], [5.232, 3.065, 12.055], [3.587, 1.305, 13.171], [8.641, 1.582, 14.014], [10.142, 4.735, 8.2], [2.964, 9.984, 8.499], [8.333, 0.733, 10.372], [4.65, 9.375, 10.314], [9.603, 9.653, 13.527], [0.076, 7.246, 5.406], [9.029, 7.336, 12.638], [6.92, 10.474, 6.419], [5.817, 0.427, 12.076], [5.449, 0.636, 6.752], [6.545, 5.991, 6.692], [4.585, 4.538, 11.945], [3.738, 6.014, 6.415], [5.057, 3.62, 8.166], [6.821, 3.938, 10.068], [7.717, 6.801, 5.936], [5.443, 2.107, 6.073], [2.614, 6.814, 5.582], [1.752, 9.341, 6.048], [2.243, 7.15, 10.22], [5.653, 4.68, 9.23], [9.348, 0.839, 7.391], [1.266, 7.563, 7.775], [9.659, 9.047, 10.754], [9.539, 5.99, 7.38], [3.376, 6.123, 8.0], [5.527, 8.28, 12.656], [1.601, 4.264, 12.539], [9.103, 8.836, 6.521], [5.721, 9.42, 11.516], [0.166, 1.67, 9.499], [10.342, 3.314, 7.42], [9.017, 2.938, 11.322], [8.266, 4.238, 10.746], [9.23, 7.217, 6.336], [4.63, 1.554, 11.999], [9.908, 8.578, 12.322], [4.547, 5.039, 10.38], [9.168, 4.649, 9.468], [9.638, 1.615, 10.741], [4.172, 0.146, 9.378], [4.578, 7.119, 13.318], [8.128, 5.129, 12.042], [1.014, 5.719, 12.056], [3.126, 7.232, 12.719], [1.826, 7.094, 11.783], [7.96, 9.428, 8.616], [10.436, 0.898, 11.964], [7.148, 8.9, 10.992], [6.523, 4.466, 6.124], [3.907, 4.44, 5.987], [3.986, 0.092, 6.233], [8.304, 9.643, 10.15], [1.427, 7.761, 6.158], [8.323, 10.082, 7.189], [5.369, 5.783, 12.707], [3.202, 4.542, 12.763], [5.176, 6.732, 6.225], [1.083, 5.178, 8.811], [6.45, 5.825, 8.342], [5.37, 0.556, 8.372], [7.861, 1.937, 19.182], [1.743, 8.785, 16.328], [7.886, 4.422, 21.428], [9.487, 5.839, 19.574], [6.05, 9.868, 17.806], [1.017, 0.402, 17.946], [7.887, 8.203, 22.807], [0.891, 6.956, 21.225], [4.386, 4.428, 21.437], [6.137, 5.538, 21.711], [4.384, 8.206, 22.813], [0.792, 3.64, 17.501], [6.137, 0.294, 21.72], [0.886, 4.427, 21.437], [9.636, 1.657, 23.2], [6.107, 5.819, 19.655], [2.635, 1.662, 23.207], [4.386, 2.958, 22.831], [6.136, 1.659, 23.197], [2.685, 9.755, 17.883], [7.981, 7.285, 19.161], [5.048, 6.066, 17.353], [2.636, 9.354, 23.244], [2.636, 4.106, 23.25], [2.609, 5.643, 16.083], [2.461, 2.726, 15.962], [9.633, 4.102, 23.249], [0.889, 9.681, 21.427], [4.379, 1.708, 21.244], [4.426, 8.655, 17.551], [2.635, 6.911, 23.19], [0.361, 6.328, 17.513], [7.885, 1.704, 21.242], [9.584, 3.174, 19.255], [3.012, 5.605, 19.247], [6.267, 8.365, 19.185], [2.455, 8.171, 19.06], [6.404, 7.012, 15.973], [4.373, 0.701, 17.396], [4.374, 6.957, 21.227], [7.987, 2.255, 15.812], [0.888, 8.204, 22.812], [6.138, 9.35, 23.239], [2.636, 0.3, 21.725], [7.886, 9.677, 21.421], [2.922, 0.418, 19.63], [0.778, 1.247, 14.23], [4.385, 9.681, 21.427], [4.355, 1.903, 19.156], [0.886, 2.957, 22.832], [6.142, 4.535, 18.14], [9.638, 6.907, 23.179], [0.761, 1.967, 19.135], [9.636, 5.538, 21.711], [2.636, 5.544, 21.716], [4.365, 7.188, 19.022], [6.118, 0.542, 19.547], [6.139, 4.104, 23.25], [6.097, 3.061, 19.528], [2.573, 2.923, 19.187], [6.134, 6.91, 23.178], [0.888, 1.709, 21.244], [7.886, 2.955, 22.828], [7.732, 6.007, 17.519], [9.518, 0.68, 19.582], [9.635, 9.347, 23.237], [10.702, 6.72, 14.675], [9.51, 4.673, 17.823], [9.638, 0.294, 21.72], [7.771, 3.425, 17.618], [7.885, 6.95, 21.223], [2.745, 4.388, 17.656], [4.511, 3.405, 17.553], [7.678, 0.778, 17.437], [1.313, 6.982, 16.033], [7.224, 6.737, 12.604], [1.012, 8.386, 12.258], [6.138, 2.404, 15.434], [9.431, 8.493, 18.686], [7.471, 6.285, 14.576], [0.814, 3.97, 13.956], [9.415, 3.979, 15.723], [4.312, 2.088, 15.806], [1.829, 1.43, 12.473], [9.627, 10.276, 17.738], [4.736, 7.27, 14.876], [0.597, 7.388, 19.272], [9.932, 1.552, 16.414], [7.076, 8.767, 16.5], [9.302, 5.666, 13.782], [0.627, 2.789, 15.526]]}, "run_times": ["melt and quench of 2 cells with the learned potential PET-MAD, 64 runs (163 atoms): 2,509 to 5,820 s each on 4 vCPUs (AMD EPYC, Intel Xeon).", "r²SCAN relaxation, 128 runs (163 atoms): 96 to 949 s each on 16 vCPUs (AMD EPYC, Intel Xeon).", "HSE06 single point, 4 runs (163 atoms): 372 to 1,101 s each on 16 vCPUs (AMD EPYC, Intel Xeon)."]}